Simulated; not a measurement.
{"formula": "Rb5AuSb2", "space_group": "R-3m", "property": "effective masses", "method": {"name": "r²SCAN+rVV10 without spin–orbit coupling or phonons, as the bare bands' conductivity masses, averaged over each edge's carriers at 300 K", "program": "The DFT code and BoltzTraP2 26.3.1", "known_error": "In our tests against HSE06 with spin–orbit coupling, r²SCAN's mean masses were 8% off for the electrons of 12 semiconductors and 13% off for the holes of nine, which were mostly too light."}, "notes": ["A carrier's mass is the harmonic mean over directions.", "The distance to the next band is the least at one k-point, among the states within 0.1 eV of the edge.", "Spin–orbit coupling on its heavy atoms can change the masses markedly.", "Coordinates of k are in the reciprocal axes of the conventional cell.", "The remaining notes are on the crystal's structure and ground state.", "The gap in r²SCAN+rVV10 is typically 20 to 30% too narrow, by our tests."], "structure": {"cell": {"a": 6.137, "c": 29.273}, "sites": [["Rb", "3a", 0, 0, 0], ["Rb", "6c", 0, 0, 0.1365], ["Rb", "6c", 0, 0, 0.2837], ["Au", "3b", 0, 0, 0.5], ["Sb", "6c", 0, 0, 0.4096]], "relaxed_in": "r²SCAN+rVV10", "starting_structure": "a calculated one from the Alexandria database"}, "values": {"electron_mass_mₑ": 0.23, "electron_masses_by_direction_mₑ": {"in the ab plane": 0.24, "along c": 0.21}, "electron_density_of_states_mass_mₑ": 0.22, "effective_density_of_conduction_states_at_300_K_per_cm3": 2.6e+18, "conduction_bottom_at": "Γ", "distance_to_the_next_conduction_band_eV": 1.06, "hole_mass_mₑ": 1.7, "hole_masses_by_direction_mₑ": {"in the ab plane": 1.5, "along c": 2.4}, "hole_density_of_states_mass_mₑ": 4.8, "effective_density_of_valence_states_at_300_K_per_cm3": 2.6e+20, "valence_top_at": "zone-boundary point k = (0.5, 0, 0.5)", "distance_to_the_next_valence_band_eV": 0.0}, "ground_state": {"method": "r²SCAN+rVV10", "program": "dft", "energy_above_hull_meV_per_atom": 0, "magnetic_order": "none"}, "run_times": {"this_property": ["r²SCAN+rVV10 single point with band energies, 2 runs (8 atoms, 32 k-points): 10 s (bands at 41 k-points) and 14 s (bands at 28 k-points) on 4 vCPUs.", "r²SCAN+rVV10 single point with band energies, 4 runs (8 atoms, 32 k-points): from 6 s (bands at 235 k-points) to 16 s (bands at 320 k-points) on 16 vCPUs, summing to 51 s.", "BoltzTraP2, band interpolation and Boltzmann transport (8 atoms, 3 bands, 444 irreducible k-points): 9 s on 4 vCPUs (Intel Xeon).", "Together these used 16 vCPU-minutes."]}}